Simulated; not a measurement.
{"formula": "Mg3Ag4Ga2", "space_group": "C2/m", "property": "Bader charges", "method": {"name": "r²SCAN, with Bader's analysis of the density", "program": "our DFT code", "known_error": "In our tests on over 100 crystals, our DFT code's and VASP's mean charges of an element differed by 0.01 e in the median, and by about 0.3 e at most, in perchlorates, where our DFT code's match a calculation with all the electrons."}, "notes": ["A Bader charge is not an oxidation state: in a salt it's usually smaller, and in an alloy it also counts how the atoms share the space.", "Our own script averages the atoms' charges, and gives any maximum of the density on a bond between two like atoms of a non-metal or metalloid to those atoms.", "Electrons between the atoms, as in an electride, count as an atom's unless the density has a maximum there."], "values": {"mean_charges_e": {"Mg": 1.57, "Ag": -0.95, "Ga": -0.46}, "mean_basin_volumes_Å3": {"Mg": 6.5, "Ag": 24.9, "Ga": 21.5}}, "structure": {"cell": {"a": 9.954, "b": 4.543, "c": 8.521, "beta": 122.63}, "sites": [["Mg", "2a", 0, 0, 0], ["Mg", "4i", 0.3359, 0, 0.3298], ["Ag", "4i", 0.0588, 0, 0.3862], ["Ag", "4i", 0.2828, 0, 0.9376], ["Ga", "4i", 0.3876, 0, 0.7183]], "relaxed_in": "r²SCAN", "starting_structure": "a calculated one from the Alexandria database"}, "ground_state": {"method": "r²SCAN", "program": "our DFT code", "energy_above_hull_meV_per_atom": 30, "magnetic_order": "none"}, "run_times": {"this_property": ["Our DFT code, r²SCAN single point with Bader charges (9 atoms, 576 k-points): 25 s on 16 vCPUs (Intel Xeon)."]}}